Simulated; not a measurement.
{"formula": "CaMgBe2H8", "space_group": "P-3", "property": "electric field gradients and quadrupole couplings", "method": {"name": "r²SCAN", "program": "dft", "known_error": "In our tests on 74 crystals, 83 quadrupole couplings of various elements lay typically 10% from the measured ones, and within 25% four times in five, though small ones can be far off."}, "notes": ["The gradients are for atoms at rest. Vzz is the tensor's principal value of largest size. A coupling is the size of eQVzz/h, for the isotope's tabulated quadrupole moment Q (Stone, IAEA, INDC(NDS)-0833, 2021). A site's number counts its element's sites in the structure's order.", "Our tests had no ²H.", "The remaining notes are on the crystal's structure and ground state.", "The gap in r²SCAN is typically 20 to 30% too narrow, by our tests."], "structure": {"cell": {"a": 4.401, "c": 6.648}, "sites": [["Ca", "1a", 0, 0, 0], ["Mg", "1b", 0, 0, 0.5], ["Be", "2d", "1/3", "2/3", 0.2494], ["H", "2d", "1/3", "2/3", 0.0351], ["H", "6g", 0.0495, 0.3377, 0.3059]], "relaxed_in": "r²SCAN", "starting_structure": "a calculated one from the Alexandria database"}, "values": {"sites": {"Ca": {"Vzz_1e21_V_per_m2": 0.069, "asymmetry": 0.0, "isotope": "43Ca", "quadrupole_coupling_size_MHz": 0.068, "highest_NQR_line_MHz": 0.015}, "Mg": {"Vzz_1e21_V_per_m2": -1.09, "asymmetry": 0.0, "Vzz_axis": "along c", "isotope": "25Mg", "quadrupole_coupling_size_MHz": 5.27, "highest_NQR_line_MHz": 1.58}, "Be": {"Vzz_1e21_V_per_m2": -0.032, "asymmetry": 0.0, "isotope": "9Be", "quadrupole_coupling_size_MHz": 0.041, "highest_NQR_line_MHz": 0.021}, "H1": {"Vzz_1e21_V_per_m2": 0.74, "asymmetry": 0.0, "isotope": "2H", "quadrupole_coupling_size_MHz": 0.051, "highest_NQR_line_MHz": 0.039}, "H2": {"Vzz_1e21_V_per_m2": 1.11, "asymmetry": 0.18, "isotope": "2H", "quadrupole_coupling_size_MHz": 0.077, "highest_NQR_line_MHz": 0.061}}}, "ground_state": {"method": "r²SCAN", "program": "dft", "energy_above_hull_meV_per_atom": 5, "magnetic_order": "none"}, "run_times": {"this_property": ["r²SCAN single point with electric field gradients (12 atoms, 375 k-points): 10 s on 4 vCPUs (Intel Xeon)."]}}